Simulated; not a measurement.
{"formula": "C21H16O", "space_group": "P-1", "property": "relaxed structure and formation energy", "method": {"name": "r²SCAN+rVV10", "program": "dft", "known_error": "On molecular and organic crystals with hydrogen in our tests, none with a Hubbard U, it put 14 formation energies 0.1 eV per atom below their measured enthalpies, and made volumes 5% too small, on average. Its competing phases and elements may have used any of our builds. Put on one zero, their energies agreed within 0.13 meV per atom in nine of ten, but about one magnetic run in fifty ended in another state."}, "notes": ["The hull is built from a list of measured and predicted phases of these elements, in the same method. Most of those were relaxed by a learned potential and then loosely by DFT, which in a few left the potential's cell as it was.", "The formation energy leaves out zero-point energy, which matters with so much hydrogen.", "The cohesive energy is relative to free atoms, and not to free molecules.", "An organic compound can lie far above the hull and still keep, since its bonds change only over high barriers.", "The groups are judged by their atoms' distances, and leave out bonds to metals.", "A label such as C1 counts that element's sites, in the structure's order.", "The formation energy is relative to graphite, H₂ molecules and O₂ molecules.", "Our list of phases has no other structure of this formula, so none was compared.", "In a crystal of molecules, the gap in r²SCAN+rVV10 was typically 35 to 45% narrower than by G₀W₀ in our tests."], "structure": {"cell": {"a": 5.925, "b": 7.236, "c": 16.762, "alpha": 96.19, "beta": 94.18, "gamma": 96.94}, "sites": [["C", "2i", -0.0083, 0.2424, 0.0405], ["C", "2i", 0.0225, 0.3252, 0.8079], ["C", "2i", 0.0322, 0.8239, 0.3533], ["C", "2i", 0.0558, 0.2074, 0.1819], ["C", "2i", 0.0821, 0.8322, 0.8902], ["C", "2i", 0.1675, 0.2901, 0.677], ["C", "2i", 0.1773, 0.788, 0.223], ["C", "2i", 0.196, 0.3682, 0.7579], ["C", "2i", 0.2066, 0.8619, 0.3037], ["C", "2i", 0.1984, 0.3573, 0.0415], ["C", "2i", 0.2628, 0.3236, 0.1847], ["C", "2i", 0.2757, 0.371, 0.378], ["C", "2i", 0.2844, 0.3145, 0.4548], ["C", "2i", 0.3067, 0.955, 0.8938], ["C", "2i", 0.3284, 0.3954, 0.1146], ["C", "2i", 0.3516, 0.7904, 0.5647], ["C", "2i", 0.3584, 0.7322, 0.6409], ["C", "2i", 0.4026, 0.4903, 0.7891], ["C", "2i", 0.4413, 0.3972, 0.2466], ["C", "2i", 0.4543, 0.3482, 0.3292], ["C", "2i", 0.4698, 0.2324, 0.4835], ["H", "2i", 0.0024, 0.1483, 0.2353], ["H", "2i", 0.0427, 0.386, 0.8703], ["H", "2i", 0.0523, 0.885, 0.4158], ["H", "2i", 0.1173, 0.7907, 0.0154], ["H", "2i", 0.1322, 0.4369, 0.356], ["H", "2i", 0.1474, 0.338, 0.4927], ["H", "2i", 0.2073, 0.8562, 0.5434], ["H", "2i", 0.2541, 0.4159, 0.9883], ["H", "2i", 0.221, 0.7526, 0.6788], ["H", "2i", 0.3035, 0.3195, 0.6386], ["H", "2i", 0.3114, 0.8181, 0.1838], ["H", "2i", 0.2926, 0.0989, 0.9186], ["H", "2i", 0.3653, -0.0405, 0.8337], ["H", "2i", 0.3623, 0.9509, 0.3276], ["H", "2i", 0.4382, 0.9044, 0.9317], ["H", "2i", 0.4776, 0.1872, 0.5431], ["O", "2i", 0.4674, 0.4916, 0.87]], "relaxed_in": "r²SCAN+rVV10", "before_relaxation": {"source": "a measured one from the Crystallography Open Database", "space_group": "P-1", "cell": {"a": 6.047, "b": 7.591, "c": 17.112, "alpha": 94.46, "beta": 94.22, "gamma": 98.86}, "sites": [["C", "2i", 0.0032, 0.2395, 0.0431], ["C", "2i", 0.0212, 0.3422, 0.8071], ["C", "2i", 0.0244, 0.8085, 0.3469], ["C", "2i", 0.0621, 0.1991, 0.1803], ["C", "2i", 0.072, 0.8379, 0.8902], ["C", "2i", 0.1706, 0.3041, 0.682], ["C", "2i", 0.1738, 0.7705, 0.2228], ["C", "2i", 0.1958, 0.3818, 0.7596], ["C", "2i", 0.1974, 0.845, 0.2999], ["C", "2i", 0.2057, 0.354, 0.0441], ["C", "2i", 0.2661, 0.3159, 0.1836], ["C", "2i", 0.2791, 0.3639, 0.3737], ["C", "2i", 0.2855, 0.3137, 0.4505], ["C", "2i", 0.2956, 0.9614, 0.8946], ["C", "2i", 0.3313, 0.3894, 0.1156], ["C", "2i", 0.3707, 0.7902, 0.5667], ["C", "2i", 0.3739, 0.7399, 0.6423], ["C", "2i", 0.4028, 0.5015, 0.7891], ["C", "2i", 0.4423, 0.3868, 0.2446], ["C", "2i", 0.4509, 0.3383, 0.3267], ["C", "2i", 0.4611, 0.2372, 0.4794], ["H", "2i", 0.0167, 0.1465, 0.225], ["H", "2i", 0.0354, 0.3914, 0.859], ["H", "2i", 0.0389, 0.86, 0.3985], ["H", "2i", 0.0867, 0.787, 0.0041], ["H", "2i", 0.1589, 0.415, 0.3538], ["H", "2i", 0.1705, 0.3322, 0.4819], ["H", "2i", 0.2524, 0.8434, 0.5468], ["H", "2i", 0.2539, 0.4039, 0.9991], ["H", "2i", 0.2573, 0.7588, 0.6729], ["H", "2i", 0.2862, 0.3285, 0.6495], ["H", "2i", 0.29, 0.7963, 0.1907], ["H", "2i", 0.2982, 0.0584, 0.9343], ["H", "2i", 0.3154, 0.0081, 0.8446], ["H", "2i", 0.3296, 0.9194, 0.3198], ["H", "2i", 0.4149, 0.8958, 0.9076], ["H", "2i", 0.4659, 0.2038, 0.5306], ["O", "2i", 0.4649, 0.4985, 0.8692]]}}, "values": {"formation_energy_eV_per_atom": -0.033, "energy_above_hull_meV_per_atom": 170, "cohesive_energy_eV_per_atom": 5.35, "band_gap_eV": 2.81, "gap_is_direct": false, "least_direct_gap_eV": 2.92, "density_g_per_cm3": 1.34, "volume_Å3_per_atom": 9.3, "magnetic_order": "none", "covalent_groups_of_non_metals_per_formula_unit": {"C21H16O": 1}, "dimensions_of_bonding": 0, "is_polar": false, "nearest_neighbours_Å": {"C–H": 1.08, "C–C": 1.37, "C–O": 1.37}, "neighbours": {"C1, C2, C3, C4, C6, C7, C9, C10, C12, C13, C16, C17 and C21": "1 H at 1.08 to 1.09 Å and 2 C at 1.38 to 1.41 Å (C–C–C 116 to 122°)", "C5, C8, C11, C19 and C20": "3 C at 1.37 to 1.50 Å", "C14": "3 H at 1.09 Å and 1 C at 1.50 Å", "C15 and C18": "1 O at 1.37 to 1.38 Å and 2 C at 1.37 to 1.45 Å", "H1, H2, H3, H4, H5, H6, H7, H8, H9, H10, H11, H12, H13, H14, H15 and H16": "1 C at 1.08 to 1.09 Å", "O": "2 C at 1.37 and 1.38 Å (107° apart)"}, "lowest_mixture_of_other_formulas": [{"formula": "CH4", "space_group": "I-43m", "share_of_atoms": 0.461, "formation_energy_eV_per_atom": -0.258, "structure_is_from": "the Materials Project"}, {"formula": "C", "share_of_atoms": 0.461}, {"formula": "H2O", "space_group": "R-3", "share_of_atoms": 0.079, "formation_energy_eV_per_atom": -1.067, "structure_is_from": "the Materials Project"}], "energy_above_that_mixture_meV_per_atom": 170}, "measured": ["Measured at 298 K: a = 6.047 Å, b = 7.591 Å, c = 17.112 Å, α = 94.46°, β = 94.22° and γ = 98.86° (Choi et al., Acta Crystallographica E, 2006; COD 2209215). The relaxed volume is 8.3% smaller. In the measured cell, the relaxed fractional coordinates put every atom but H within 0.16 Å of its measured place, and every H within 0.55 Å. A measured place of H is often rough, above all where it was found with X-rays, which hardly see H and put it too near the atom that it is bonded to."], "notes_on_the_results": {"notes": ["DFT reaches this structure both by itself and after a learned potential has taken the relaxation's first steps. No distortion of lower symmetry was looked for, except any that an order of spins or orbitals brings, so the crystal may be unstable against one.", "Its volume ends 8% smaller than in the measured structure from which it began. The calculation leaves out thermal and zero-point expansion.", "The strongest bonds, judged by their lengths, form separate C₂₁H₁₆O groups, and the shortest contact between those is H–H at 2.15 Å. Between atoms other than H it is C–C at 3.21 Å.", "No moments survive from a start with parallel spins.", "The band gap is indirect, from a point near k = (0.08, 0.32, 0.23) to the zone-boundary point k = (0.5, −0.5, 0.5). The least direct gap lies at a point near k = (0.22, 0.16, 0.09). Here k is in the reciprocal axes of the conventional cell."]}, "run_times": {"relaxation_and_ground_state": ["The learned potential PET-MAD, first guess at the structure, which DFT may not use (76 atoms): 48 s on 4 vCPUs (Intel Xeon).", "r²SCAN+rVV10 single point, 2 runs (76 atoms, 12 k-points, spin-polarised): 13 to 17 s each on 16 vCPUs (AMD EPYC).", "r²SCAN+rVV10 relaxation, 4 runs (76 atoms): from 12 s (16 k-points, 2 steps) to 45 s (12 k-points, 17 steps) on 16 vCPUs (AMD EPYC), summing to 1.9 min.", "r²SCAN+rVV10 single point with band energies, 3 runs (76 atoms, 16 k-points): from 18 s (bands at 30 k-points) to 23 s (bands at 75 k-points) on 16 vCPUs (AMD EPYC), summing to 63 s.", "Together these used 58 vCPU-minutes."]}}